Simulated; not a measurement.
{"formula": "BaCeNiS3", "space_group": "Cmcm", "property": "refractive index and optical absorption", "method": {"name": "r²SCAN by independent particles, moved to HSE06's gap, without excitons, local fields, phonons or spin–orbit coupling", "program": "dft", "known_error": "We have no test on magnets, and in our tests on 54 other crystals with direct gaps over 1.2 eV, it missed the refractive index measured below the gap by 3% on average."}, "notes": ["Spin–orbit coupling, which is left out, splits a partly filled f shell, and may change the gap and this spectrum markedly.", "HSE06 can open a false gap in a magnetic chalcogenide, pnictide or intermetallic compound of V, Cr, Fe, Co or Ni that is really a metal, or make a real gap far too wide: in one of our tests three times the measured one.", "The onsets share the error of HSE06's gap. In our tests on 44 magnetic insulators of 3d metals, HSE06 missed the measured gap, mostly an edge of absorption, by 0.7 eV on average, and was usually too wide.", "Coordinates of k are in the reciprocal axes of the conventional cell.", "The remaining notes are on the crystal's structure and ground state.", "r²SCAN leaves the 4f electron of trivalent Ce at the Fermi level, which can make an insulator a metal. A partly filled 4f shell has several states in r²SCAN, and a calculation can end in one that is up to 0.1 eV per atom above the lowest.", "r²SCAN's large moments can open a gap in a chalcogenide or pnictide of Fe, Co or Ni that is really a metal, as FeSe is, though a real gap may also be over twice as wide.", "r²SCAN can choose the wrong magnetic order, or give one to a crystal that really has none."], "caution": "Some of these results are doubtful; see the notes after them.", "structure": {"cell": {"a": 4.005, "b": 13.525, "c": 10.334}, "sites": [["Ba", "4c", 0, 0.2596, 0.25], ["Ce", "4a", 0, 0, 0], ["Ni", "4c", 0, 0.5295, 0.25], ["S", "4c", 0, 0.9382, 0.25], ["S", "8f", 0, 0.3678, 0.5739]], "relaxed_in": "r²SCAN", "starting_structure": "a calculated one from the Alexandria database"}, "values": {"refractive_index_at_long_wavelengths": 3.2, "electronic_permittivity": 10.2, "refractive_index_at_589_nm": 3.0, "refractive_index_at_589_nm_by_polarisation": {"along a": 2.85, "along b": 3.01, "along c": 3.21}, "birefringence_at_long_wavelengths": 0.87, "birefringence_at_589_nm": 0.368, "abbe_number": null, "onset_of_direct_absorption_at_1_per_μm_eV": 1.11, "onset_above_band_gap_eV": 0.23, "onset_of_direct_absorption_at_10_per_μm_eV": 1.26, "direct_absorption_at_589_nm_per_μm": 24, "efficiency_of_an_ideal_solar_cell_0.5_μm_thick_by_direct_absorption_percent": 23.8}, "ground_state": {"method": "r²SCAN", "program": "dft", "energy_above_hull_meV_per_atom": 20, "magnetic_order": "ferrimagnetic"}, "notes_on_the_results": {"notes": ["Every transition is moved up by 0.86 eV, which makes the least direct gap 1.06 eV, as in HSE06. The band gap in HSE06 is 0.88 eV, and without phonons nothing is absorbed between the two.", "The transition across r²SCAN's least direct gap, at the zone-boundary point k = (0, 1, 0), is weak: its Kane energy 2|p|²/m is 0.03 eV, as a mean over polarisations (0.09 along a, 0.00 along b and 0.00 along c). That is summed over the 2 transitions within about 0.03 eV of the lowest. The first transition at that point whose mean Kane energy is 1 eV or more lies 2.70 eV higher.", "Some polarisation reaches 1 per μm at 1.08 eV, and at 1.29 eV all of them do, a spread of 0.21 eV. By axis, it is first reached at 1.08 eV along a, 1.29 eV along b and 1.13 eV along c.", "Up to 8 eV, the mean ε₂, smoothed by 0.1 eV, has peaks of 10 at 1.5 eV, 8.0 at 2.3 eV and 7.0 at 4.5 eV.", "Light of 589 nm lies above the direct gap, so the index there is the real part of a complex one, which we haven't tested and which can change fast with the wavelength. The mean index doesn't rise from 656 nm to 486, where it is 2.71 and 2.18, so it has no Abbe number.", "Sunlight (AM1.5G) offers 52.1 mA/cm² above the band gap of 0.88 eV, of which a film 500 nm thick on a mirror, with no reflection at its front, absorbs 44.0 by direct transitions. With only the radiative loss of a perfect absorber with that gap, a film's efficiency would be 23.8%. That is as uncertain as the absorption near the edge.", "The shift exceeds the gap that it corrects, so the strength of the absorption near the edge is uncertain. Where that absorption is strong, the index is uncertain too, even at long wavelengths. In a magnet one shift for all transitions is crude, and those within an ion's own shell, which colour many such crystals, are missing. r²SCAN misplaces the f levels of Ce, so the transitions from or to them are unreliable."]}, "run_times": {"this_property": ["HSE06 single point with band energies, 2 runs (12 atoms, 24 k-points, bands at 5 k-points, spin-polarised): 5.0 to 23 min each on 16 vCPUs (Intel Xeon).", "PBEsol+U single point, 2 runs (12 atoms, 12 k-points, spin-polarised): 27 s to 3.0 min each on 4 vCPUs (Intel Xeon).", "PBEsol+U search for the lowest filling of the orbitals (12 atoms, 12 k-points, spin-polarised, light settings): 4.2 min on 4 vCPUs (Intel Xeon).", "r²SCAN single point with independent-particle optics (12 atoms, 144 k-points, 97 empty bands, k·p interpolation between the k-points, spin-polarised): 31 min on 4 vCPUs (Intel Xeon).", "r²SCAN single point with independent-particle optics (12 atoms, 144 k-points, 1 k-point for the optics, 60 empty bands, spin-polarised): 57 s on 16 vCPUs (Intel Xeon).", "Together these used 10 vCPU-hours."]}}